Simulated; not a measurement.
{"formula": "KPbGaF6", "space_group": "P312", "property": "spin–orbit splittings at the band edges", "method": {"name": "r²SCAN with spin–orbit coupling", "program": "dft", "known_error": "In our tests on 11 semiconductors with no atom heavier than tellurium, r²SCAN's split-off energies were typically 5% under the measured ones (in Carrier and Wei, arXiv:cond-mat/0403409), while its gaps are usually too narrow, and its spin splittings have had only one test against measurement (Sakano et al., arXiv:1205.3005)."}, "notes": ["The bands, and so the gap, were made self-consistent with spin–orbit coupling, with no atom moved.", "Coordinates of k are in the reciprocal axes of the conventional cell.", "The remaining notes are on the crystal's structure and ground state.", "Without spin–orbit coupling, the gap in r²SCAN of a halide of Tl or Pb is typically about 10% too narrow.", "With spin–orbit coupling a gap in r²SCAN is usually too narrow, so it needn't be nearer the real one than the gap without."], "values": {"r²SCAN_gap_without_the_coupling_eV": 4.76, "r²SCAN_gap_with_the_coupling_eV": 4.46, "valence_top_at": "near k = (0.33, 0.33, 0.33)", "conduction_bottom_at": "A", "valence_spin_splitting_meV": 7, "conduction_spin_splitting_meV": 0, "conduction_spin_splitting_coefficient_α_eV_Å": "under 0.05"}, "structure": {"cell": {"a": 5.933, "c": 5.23}, "sites": [["K", "1a", 0, 0, 0], ["Pb", "1d", "1/3", "2/3", 0.5], ["Ga", "1f", "2/3", "1/3", 0.5], ["F", "6l", 0.403, 0.0665, 0.7055]], "relaxed_in": "r²SCAN", "starting_structure": "a calculated one from the Alexandria database"}, "ground_state": {"method": "r²SCAN", "program": "dft", "energy_above_hull_meV_per_atom": 65, "magnetic_order": "none"}, "notes_on_the_results": {"notes": ["Without the coupling, neither edge is a threefold level that lies clear of the other bands, so no split-off energy is given.", "Spins at the valence edge: the band's two branches lie 7.2 meV apart. The edge is a valley away from the k-points at which time reversal makes them meet, so it has no linear coefficient.", "Spins at the conduction edge: the band's two branches lie within 1 meV of each other. Near A they have no splitting that is linear in k, or one with a coefficient under 0.05 eV Å. The fit gives about 0.024, which is too small to be resolved here."]}, "run_times": {"this_property": ["r²SCAN+SOC single point with band energies (9 atoms, 80 k-points, with a search for the band edges over many further k-points): 14 s on 16 vCPUs (Intel Xeon)."]}}